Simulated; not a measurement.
{"formula": "Rb2Pu3O8(SeO3)2", "space_group": "P-1", "property": "Bader charges", "method": {"name": "r²SCAN+U (U = 1 eV on Pu), with Bader's analysis of the density", "program": "our DFT code", "known_error": "In our tests on over 100 crystals, our DFT code's and VASP's mean charges of an element differed by 0.01 e in the median, and by about 0.3 e at most, in perchlorates, where our DFT code's match a calculation with all the electrons."}, "notes": ["Sites are numbered by element in the order of the structure's list, and are given only where an element's atoms differ by 0.05 e or more.", "A Bader charge is not an oxidation state: in a salt it's usually smaller, and in an alloy it also counts how the atoms share the space.", "Our own script averages the atoms' charges, and gives any maximum of the density on a bond between two like atoms of a non-metal or metalloid to those atoms.", "The values leave out spin–orbit coupling.", "The remaining notes are on the crystal's structure and ground state.", "r²SCAN+U can choose the wrong magnetic order, or give one to a crystal that really has none."], "caution": "The crystal's structure or ground state is in some doubt; see the notes after the results.", "values": {"mean_charges_e": {"Rb": 0.91, "Pu": 2.76, "Se": 2.06, "O": -1.02}, "charges_of_unlike_sites_e": {"O1": -1.16, "O2": -0.84, "O3": -1.15, "O4": -1.12, "O5": -1.17, "O6": -0.82, "O7": -0.85}, "mean_basin_volumes_Å3": {"Rb": 26.8, "Pu": 14.0, "Se": 18.7, "O": 16.1}}, "structure": {"cell": {"a": 6.946, "b": 7.169, "c": 8.443, "alpha": 108.33, "beta": 100.32, "gamma": 101.84}, "sites": [["Rb", "2i", 0.2811, 0.6429, 0.1772], ["Pu", "1a", 0, 0, 0], ["Pu", "2i", 0.4063, 0.8093, 0.7775], ["Se", "2i", 0.1495, 0.3136, 0.4337], ["O", "2i", 0.0396, 0.7091, 0.7389], ["O", "2i", 0.0694, 0.2044, 0.9266], ["O", "2i", 0.2824, 0.561, 0.4905], ["O", "2i", 0.3123, 0.9645, 0.0159], ["O", "2i", 0.2763, 0.178, 0.3089], ["O", "2i", 0.3741, -0.0003, 0.6928], ["O", "2i", 0.4313, 0.6107, 0.8552]], "relaxed_in": "r²SCAN+U (U = 1 eV on Pu)", "starting_structure": "a guess, made by putting other elements into another crystal's structure, and relaxing or resizing it with learned potentials"}, "ground_state": {"method": "r²SCAN+U", "program": "our DFT code", "energy_above_hull_meV_per_atom": 42, "magnetic_order": "ferromagnetic", "kind_of_order_is_decided_in_this_method": false}, "notes_on_the_results": {"notes": ["The basins leave out 5% of the cell, where the density is under 0.001 electrons per bohr³.", "The remaining notes are on the crystal's structure and ground state.", "The crystal's relaxation moved far from the starting structure.", "The ground state's moments on plutonium are the spins alone, without the orbital moments that spin–orbit coupling brings. The real moments on plutonium, and their order, may be quite different, or they may vanish.", "The magnetic order is undecided, since the lowest states are too close to rank with confidence."]}, "run_times": {"this_property": ["Our DFT code, r²SCAN+U single point with Bader charges (21 atoms, 120 k-points, spin-polarised): 3.2 min on 16 vCPUs (Intel Xeon)."]}}